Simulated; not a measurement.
{"formula": "TiPd4Au2", "space_group": "C2/m", "property": "optical response and colour of a metal", "method": {"name": "r²SCAN", "program": "dft", "known_error": "In our tests on 21 metals, its reflectance near 633 nm missed the measured one by 4 percentage points in the median, but by 19 to 28 in copper, TiN and AuAl₂, and in an earlier test by 38 in VN."}, "notes": ["The spectrum is that of independent particles, without local fields or spin–orbit coupling. The free electrons' damping isn't calculated, but taken as 0.1 eV. The transitions between bands are smeared by 0.1 eV, and their lifetimes, which would smooth peaks and dips, are left out.", "A reflectance is a flat surface's at normal incidence, and the colour is that of its mirror reflection in daylight. They and ε are means over polarisations. The film is free-standing and has that mean ε, and the sunlight is AM1.5G. The sphere is far smaller than the wavelength, and a value for a range is a mean over photon energy.", "r²SCAN puts the filled d bands of Au too high, so any transitions from them begin too low, in a true metal by some tenths of an eV.", "The lowest plasmon is taken as the first energy at which ε₁ rises through zero with an ε₂ under 2, or under 5 if that zero is sharp. The strongest peak of energy loss can lie far higher. Over 8 eV ε₁ often grazes zero, so the plasmon can be many eV wide, and another zero could have counted. Its energy hasn't been tested against measurement."], "values": {"unscreened_plasma_energy_of_free_electrons_eV": 3.78, "least_unscreened_plasma_energy_over_polarisations_eV": 3.44, "polarisation_of_plasmon_and_onset": "in the direction in which the crystal conducts best", "lowest_plasmon_eV": 22.81, "interband_onset_eV": null, "reflectance_percent": {"450 nm": 67, "550 nm": 70, "633 nm": 66, "650 nm": 65}, "permittivity_at_633_nm": {"ε1": -0.25, "ε2": 44}, "interband_ε2": {"0.5 eV": 66, "0.75 eV": 48, "1 eV": 40, "1.25 eV": 35, "1.5 eV": 37, "2 eV": 44, "3 eV": 15, "5 eV": 5.4}, "plasmonic_quality_−ε1/ε2_at_633_nm": 0.01, "colour_CIELAB": {"L*": 86, "a*": -3, "b*": 2, "C*": 3}, "sunlight_absorbed_by_an_opaque_piece_percent": 35, "daylight_through_a_10_nm_film_percent": 11, "width_of_hyperbolic_range_eV": 0.0, "absorption_of_a_small_sphere_in_water_um2_per_um3": {"400 to 700 nm": 10, "700 to 1350 nm": 3.4}, "mean_interband_ε2_from_800_to_2500_nm": 43}, "structure": {"cell": {"a": 9.015, "b": 3.86, "c": 6.338, "beta": 97.59}, "sites": [["Ti", "2a", 0, 0, 0], ["Pd", "4i", 0.2892, 0, 0.8661], ["Pd", "4i", 0.4307, 0, 0.2745], ["Au", "4i", 0.1433, 0, 0.4234]], "relaxed_in": "r²SCAN", "starting_structure": "a calculated one from the Alexandria database"}, "ground_state": {"method": "r²SCAN", "program": "dft", "energy_above_hull_meV_per_atom": 43, "magnetic_order": "none"}, "notes_on_the_results": {"notes": ["The free electrons' plasma energy is 3.78 eV (4.3 along a, 3.6 along b and 3.4 perpendicular to the ab plane). The plasmon is given for light polarised in the direction in which the crystal conducts best. That polarisation's ε₁ first rises through zero at 0.93 eV, but with an ε₂ of 41 that is too damped to count as a plasmon. The lowest zero that is sharp, or has little loss, is the plasmon at 22.81 eV.", "For light polarised in the direction in which the crystal conducts best, the ε₂ of the transitions between bands is already over 1 at 0.3 eV, the lowest energy that is looked at, so no onset is given. A clear window, in which it stays under 1 just above the plasmon, is looked for only where the plasmon lies under 5 eV.", "At 633 nm, by axis, ε is −6.1 + 42i nearly perpendicular to the ab plane, 2.3 + 49i along b and 3.0 + 42i at 9° from a. Depending on the polarisation, the reflectance runs from 64 to 67%, a contrast of 3 points.", "The absorption of a small sphere of it in water has no strong, clear peak between 0.5 and 5 eV, but rises to 97 μm² per μm³ by 5 eV. The sphere's plasmon needs ε₁ near −3.5 and a small ε₂.", "From 0.70 eV to 0.98 eV, ε₁ is negative for one polarisation and positive for another, and that is the widest of several such stretches. But to count as hyperbolic it has to be larger in size than ε₂ in both, and no such range is 0.05 eV wide. Within that stretch it comes nearest at 0.87 eV, where ε is −9.0 + 44i at 38° from c and 9.2 + 46i along b."]}, "run_times": {"this_property": ["r²SCAN single point with independent-particle optics (7 atoms, 576 k-points, 121 bands, k·p interpolation between the k-points): 4.5 min on 4 vCPUs (Intel Xeon)."]}}